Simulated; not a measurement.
{"formula": "DyPd2Ga", "space_group": "Pnma", "property": "surface energy and work function", "of": {"face": "(0 0 1)", "termination": "DyGa, with 2 Pd at 0.31 Å beneath it as cut"}, "method": {"name": "r²SCAN on a slab", "program": "our DFT code", "known_error": "In our r²SCAN tests, work functions were 0.2 eV too low on average and up to 0.7 (37 faces of 16 crystals), and five elements' mean surface energies within 21% of measurement; compounds' are untested."}, "notes": ["The surface stress is rough: in our test on one face of a metal, it went from 0.8 to 1.9 N/m with the mesh and the thickness.", "The cut breaks 15.4 Dy–Pd (3.03 to 3.06 Å), 7.7 Dy–Ga (2.97 to 2.99 Å), 7.7 Pd–Ga (2.52 Å) and 7.7 Pd–Pd (3.04 Å) bonds per nm², for the two new faces together.", "The slab is bare and stoichiometric. A learned potential (PET-OMat) chose its cut and starting positions, from which r²SCAN relaxed it. A reconstruction may have been missed, and no other thickness was tried.", "The remaining notes are on the crystal's structure and ground state.", "Dy is calculated as trivalent, with its 4f electrons held in the core, so their moment and levels are left out. Its PAW file is pslibrary's, regenerated with an added f projector that was set by agreement with VASP."], "values": {"surface_energy_J_per_m2": 1.42, "work_function_eV": 3.75, "tensile_surface_stress_averaged_over_directions_N_per_m": 1.6, "outer_atoms_move_out_from_slab_middle_A": {"Ga": 0.06, "Dy": -0.29}}, "structure": {"cell": {"a": 7.309, "b": 7.099, "c": 5.57}, "sites": [["Dy", "4c", 0.0294, 0.25, 0.1452], ["Pd", "8d", 0.1828, 0.0516, 0.5886], ["Ga", "4c", 0.3834, 0.25, 0.857]], "relaxed_in": "r²SCAN", "starting_structure": "a calculated one from the Materials Project", "slab": {"atoms": 32, "thickness_A": 11.1, "surface_cell": {"a": 7.1, "b": 7.31, "gamma": 90.0}}}, "ground_state": {"method": "r²SCAN", "program": "our DFT code", "energy_above_hull_meV_per_atom": 0, "magnetic_order_without_4f_moments": "none"}, "notes_on_the_results": {"notes": ["Another cut of this face gives 1.37 J/m²."]}, "run_times": {"this_property": ["The learned potential PET-OMat, first guess at the structure, which DFT may not use (16 atoms): 9 s on 4 vCPUs (AMD EPYC).", "The learned potential PET-OMat, screening and relaxations of candidate slabs, 3 runs (at most 112 atoms): from 64 s (1 face) to 2.9 min (12 faces) on 16 vCPUs, summing to 5.2 min.", "Our DFT code, r²SCAN relaxation in a fixed cell, 4 runs (cell with vacuum): from 47 s (32 atoms, 42 k-points, 4 steps) to 2.3 min (48 atoms, 24 k-points, 5 steps) on 16 vCPUs (Intel Xeon), summing to 5.8 min.", "Our DFT code, r²SCAN single point, 7 runs: from 21 s (16 atoms, 768 k-points) to 2.1 min (48 atoms, 48 k-points, cell with vacuum) on 16 vCPUs, summing to 8.2 min.", "Together these used 5.1 vCPU-hours.", "These runs were for 4 cuts of its faces together."]}}